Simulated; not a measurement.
{"formula": "Pr2(C2O4)3·6H2O", "space_group": "P-1", "property": "effective masses", "method": {"name": "r²SCAN+rVV10 without spin–orbit coupling or phonons, as the bare bands' conductivity masses, averaged over each edge's carriers at 300 K", "program": "Our DFT code and BoltzTraP2 26.3.1"}, "notes": ["A carrier's mass is the harmonic mean over directions.", "The distance to the next band is the least at one k-point, among the states within 0.1 eV of the edge.", "A density-of-states mass gives the effective density of states at 300 K, and can lie under the conductivity mass where a band isn't parabolic.", "Real 4f levels, which are left out, can lie within the gap, and then take the place of a band edge.", "Values are capped at 50 mₑ. A heavier mass is only rough, and the interpolation's noise can make it far too light.", "Coordinates of k are in the reciprocal axes of the conventional cell.", "The remaining notes are on the crystal's structure and ground state.", "Pr is calculated as trivalent, with its 4f electrons held in the core, so their moment and levels are left out. Its PAW file is pslibrary's, regenerated with an added f projector that was set by agreement with VASP.", "Pr's filled 4f level can really lie above the anions' bands, and narrow the gap greatly.", "The gap in r²SCAN+rVV10 is usually too narrow, unless a real 4f level lies inside it."], "caution": "Some of these results are doubtful; see the notes after them.", "structure": {"cell": {"a": 5.966, "b": 7.54, "c": 8.871, "alpha": 97.94, "beta": 100.02, "gamma": 95.5}, "sites": [["Pr", "2i", 0.006, 0.3135, 0.292], ["H", "2i", 0.04, 0.3585, 0.879], ["H", "2i", 0.21, 0.6874, 0.2166], ["H", "2i", 0.3591, 0.7382, 1.0138], ["H", "2i", 0.3835, 0.9581, 0.2883], ["H", "2i", 0.417, 0.0923, 0.7975], ["H", "2i", 0.4644, 0.6432, 0.8774], ["C", "2i", 0.084, 0.0637, 0.9687], ["C", "2i", 0.121, 0.9801, 0.4861], ["C", "2i", 0.4456, 0.525, 0.5715], ["O", "2i", 0.0642, 0.6128, 0.209], ["O", "2i", 0.1337, 0.2227, 0.0397], ["O", "2i", 0.1554, -0.0003, 0.8508], ["O", "2i", 0.2028, 0.8526, 0.5433], ["O", "2i", 0.2167, 0.0802, 0.4073], ["O", "2i", 0.2312, 0.4873, 0.5541], ["O", "2i", 0.3231, 0.6528, 0.9173], ["O", "2i", 0.4229, 0.4011, 0.3065], ["O", "2i", 0.4228, 0.8714, 0.2067]], "relaxed_in": "r²SCAN+rVV10", "starting_structure": "a measured one from the Crystallography Open Database"}, "values": {"electron_mass_mₑ": 17, "electron_masses_by_direction_mₑ": {"along a": 6.3, "at 6° from b": "over 50", "at 2° from the normal to the ab plane": "over 50"}, "electron_density_of_states_mass_mₑ": 13, "effective_density_of_conduction_states_at_300_K_per_cm3": 1.1e+21, "conduction_bottom_at": "zone-boundary point k = (0, 0.5, −0.5)", "distance_to_the_next_conduction_band_eV": 0.14, "hole_mass_mₑ": 4.4, "hole_masses_by_direction_mₑ": {"along a": 1.5, "at 6° from b": "over 50", "at 3° from the normal to the ab plane": "over 50"}, "hole_density_of_states_mass_mₑ": 8.5, "effective_density_of_valence_states_at_300_K_per_cm3": 6.2e+20, "valence_top_at": "zone-boundary point k = (0.5, 0, 0)", "distance_to_the_next_valence_band_eV": 0.39}, "ground_state": {"method": "r²SCAN+rVV10", "program": "our DFT code", "energy_above_hull_meV_per_atom": 32, "magnetic_order_without_4f_moments": "none"}, "notes_on_the_results": {"notes": ["Electrons, whose edge lies at the zone-boundary point k = (0, 0.5, −0.5): 6.35 mₑ along a, 70 at 6° from b and 150 at 2° from the normal to the ab plane, with a harmonic mean of 16.8. Their density-of-states mass, with all bands and valleys, is 12.8 mₑ. At the edge's own wavevector, the next band lies 0.31 eV higher. Among the states within 0.1 eV of the edge, that vertical distance falls to about 0.14 eV.", "Holes, whose edge lies at the zone-boundary point k = (0.5, 0, 0): 1.50 mₑ along a, 100 at 6° from b and 900 at 3° from the normal to the ab plane, with a harmonic mean of 4.43. Their density-of-states mass, with all bands and valleys, is 8.47 mₑ. At the edge's own wavevector, the next band lies 0.57 eV lower. Among the states within 0.1 eV of the edge, that vertical distance falls to about 0.39 eV."], "on_the_method": {"known_error": "We have no test on bands as narrow as its electrons' and holes', whose masses depend strongly on the functional, and whose real carriers often hop as small polarons."}}, "run_times": {"this_property": ["Our DFT code, r²SCAN+rVV10 single point with band energies, 5 runs (38 atoms, 24 k-points): from 17 s (bands at 74 k-points) to 38 s (bands at 320 k-points) on 16 vCPUs (AMD EPYC), summing to 2.3 min.", "BoltzTraP2, band interpolation and Boltzmann transport (38 atoms, 4 bands, 601 irreducible k-points): 5 s on 4 vCPUs (AMD EPYC).", "Together these used 37 vCPU-minutes."]}}